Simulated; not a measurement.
{"formula": "Al2VO5", "space_group": "Cmcm", "property": "effective masses", "method": {"name": "r²SCAN+U without spin–orbit coupling or phonons, as the bare bands' conductivity masses, averaged over each edge's carriers at 300 K", "program": "The DFT code and BoltzTraP2 26.3.1"}, "notes": ["A carrier's mass is the harmonic mean over directions.", "The distance to the next band is the least at one k-point, among the states within 0.1 eV of the edge.", "The masses are averaged over magnetic domains.", "A density-of-states mass is that of one band with both spins which would hold as many carriers.", "The moments are held in their order, which a real crystal may have lost at 300 K. Another order, even of nearly the same energy, can halve or double a heavy mass.", "These masses can depend strongly on the U, and with the same U two codes differed by a quarter in one of our tests. Real carriers in such a crystal may hop as small polarons, which are left out.", "Coordinates of k are in the reciprocal axes of the conventional cell.", "The remaining notes are on the crystal's structure and ground state.", "r²SCAN+U can choose the wrong magnetic order, or give one to a crystal that really has none.", "A U can give moments to a compound with one d electron that really has none, as it does the metal SrVO₃, and VO₂, whose ions really pair."], "caution": "Some of these results are doubtful; see the notes after them.", "values": {"electron_mass_mₑ": 2.5, "electron_masses_by_direction_mₑ": {"along a": 1.5, "along c": 3.3, "along b": 4.2}, "electron_density_of_states_mass_mₑ": 1.6, "effective_density_of_conduction_states_at_300_K_per_cm3": 5.3e+19, "conduction_bottom_at": "zone-boundary point k = (0, 1, 0)", "distance_to_the_next_conduction_band_of_its_spin_eV": 0.05, "distance_to_the_conduction_bottom_of_the_other_spin_eV": 0.86, "hole_mass_mₑ": 3.7, "hole_masses_by_direction_mₑ": {"along c": 3.1, "along b": 3.9, "along a": 4.3}, "hole_density_of_states_mass_mₑ": 3.1, "effective_density_of_valence_states_at_300_K_per_cm3": 1.4e+20, "valence_top_at": "near k = (0.18, 1, 0.04)", "distance_to_the_next_valence_band_of_its_spin_eV": 0.04, "distance_to_the_valence_top_of_the_other_spin_eV": 1.56}, "structure": {"cell": {"a": 3.546, "b": 9.328, "c": 9.71}, "sites": [["Al", "8f", 0, 0.1411, 0.0552], ["V", "4c", 0, 0.8209, 0.25], ["O", "4c", 0, 0.2468, 0.25], ["O", "8f", 0, 0.0451, 0.6158], ["O", "8f", 0, 0.3122, 0.569]], "relaxed_in": "r²SCAN+U (U = 1 eV on V)", "starting_structure": "a calculated one from the Alexandria database"}, "ground_state": {"method": "r²SCAN+U", "program": "dft", "energy_above_hull_meV_per_atom": 38, "magnetic_order": "ferromagnetic", "kind_of_order_is_decided_in_this_method": false}, "notes_on_the_results": {"notes": ["The gap of these bands, 0.68 eV, is well under HSE06's, 2.24, but HSE06 can overstate the gaps of such compounds, so either may be the nearer.", "The remaining notes are on the crystal's structure and ground state.", "The magnetic order is undecided, since the lowest states are too close to rank with confidence.", "The gap depends on the order: in r²SCAN+U and on the same k-points, another state, with opposed spins and no net moment, has a gap that is 0.11 eV wider."], "on_the_method": {"known_error": "We have no test on magnets or on bands as narrow as its holes', whose masses depend strongly on the functional and the U, and whose real carriers often hop as small polarons."}}, "run_times": {"this_property": ["r²SCAN+U single point with band energies, 6 runs (16 atoms, 320 k-points, spin-polarised): from 11 s (bands at 1 k-point) to 55 s (bands at 320 k-points) on 16 vCPUs, summing to 2.4 min.", "BoltzTraP2, band interpolation and Boltzmann transport (16 atoms, 4 bands, 546 irreducible k-points): 8 s on 4 vCPUs (AMD EPYC).", "Together these used 38 vCPU-minutes."]}}